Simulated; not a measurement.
{"formula": "Mn2SiO4", "space_group": "Pnma", "property": "relaxed structure and ground state", "method": {"name": "r²SCAN", "program": "ABINIT 10.8.3", "in_general": "The crystal is relaxed with density functional theory in ABINIT, a plane-wave PAW code, using r²SCAN, a meta-GGA functional, with spin. DFT starts from a learned potential's guess (PET-MAD or PET-OMat) where that lies near the starting structure, and from the starting structure too where the guess goes far. A few collinear magnetic orders are tried wherever a moment survives, and the relaxation keeps the starting symmetry unless such an order lowers it. All this is at 0 K, for perfectly ordered crystals, without zero-point energy, spin–orbit coupling, a Hubbard U or long-range dispersion forces. ABINIT's PAW files are the JTH set, which was made with PBE.", "caveats": ["With this program's PAW files, the formation energies of some oxides, nitrides and fluorides lay 0.04 to 0.07 eV per atom from another program's in tests."]}, "values": {"volume_Å3_per_atom": 11.5, "density_g_per_cm3": 4.17, "formation_energy_eV_per_atom": -2.424, "band_gap_eV": 2.26, "least_direct_gap_eV": 2.28, "magnetic_order": "antiferromagnetic", "net_spin_moment_μB_per_formula_unit": 0.0, "largest_atomic_spin_moment_μB": 4.21}, "structure": {"cell": {"a": 10.537, "b": 6.249, "c": 4.889}, "sites": [["Mn", "4a", 0, 0, 0], ["Mn", "4c", 0.2184, 0.25, 0.4852], ["Si", "4c", 0.403, 0.25, 0.9271], ["O", "4c", 0.0467, 0.25, 0.7104], ["O", "4c", 0.4063, 0.25, 0.2577], ["O", "8d", 0.1644, 0.5411, 0.2871]], "relaxed_in": "r²SCAN", "starting_structure": "a measured one from the Crystallography Open Database", "before_relaxation": {"space_group": "Pnma", "cell": {"a": 10.6, "b": 6.258, "c": 4.903}, "sites": [["Mn", "4a", 0, 0, 0], ["Mn", "4c", 0.2197, 0.25, 0.488], ["Si", "4c", 0.4034, 0.25, 0.9275], ["O", "4c", 0.044, 0.25, 0.711], ["O", "4c", 0.4069, 0.25, 0.2577], ["O", "8d", 0.1636, 0.5417, 0.2874]]}}, "measured": ["Measured at an unlisted temperature: a = 10.600 Å, b = 6.258 Å and c = 4.903 Å (Yamazaki and Toraya, Journal of Applied Crystallography, 1999; COD 9015849). The relaxed volume is 1.0% smaller. In the measured cell, the relaxed fractional coordinates put every atom within 0.03 Å of its measured place."], "notes_on_the_results": {"notes": ["Relaxed Mn₂SiO₄: space group Pnma, 28 atoms in the primitive cell, 11.50 Å³ per atom, 4.17 g/cm³", "Neighbours: Mn1 has 6 O (2 at 2.17, 2 at 2.20 and 2 at 2.24 Å) [MnO₆ octahedron, angles 72 to 108°]. Mn2 has 6 O at 2.12 to 2.33 Å [MnO₆ octahedron, angles 68 to 117°]. Si has 4 O (1 at 1.62, 2 at 1.64 and 1 at 1.66 Å) [SiO₄ tetrahedron, angles 103 to 115°]. O1 has 1 Si at 1.66 Å and 3 Mn (1 at 2.12 and 2 at 2.17 Å). O2 has 1 Si at 1.62 Å and 3 Mn (2 at 2.20 and 1 at 2.27 Å). O3 has 1 Si at 1.64 Å and 3 Mn (1 at 2.14, 1 at 2.24 and 1 at 2.33 Å). The shortest Mn–Si distance is 2.80 Å, Mn–Mn 3.12 Å and Si–Si 3.80 Å.", "Formation energy: −2.424 eV per atom, from antiferromagnetic δ-Mn (space group Im-3m, lower in r²SCAN than its usual form), Si (space group Fd-3m) and O₂ molecules.", "Magnetism: antiferromagnetic, with no net moment. Spins are parallel out to 3.35 Å, and opposed in all of the Mn1–Mn2 pairs at 3.66 Å and in all at 3.75 Å. The spins form alternating (001) layers, 2.4 Å apart. The moments within atomic spheres, whose radii are about 0.4 of each atom's shortest bond and so grow with it, are Mn1 ±4.21, Mn2 ±4.17, O1 ±0.04, O2 ±0.08 μB.", "This is the lowest state found from 34 collinear starts. On the structure relaxed from parallel spins, rougher runs with fewer k-points give the states these energies in meV per Mn, by the share of pairs that are opposed: this order (none of Mn1–Mn1 at 3.13 Å and all of Mn1–Mn2 at 3.67 Å), −37; half of Mn1–Mn1 at 3.13 Å and 3/4 of Mn1–Mn2 at 3.67 Å, −35; all of Mn1–Mn1 at 3.13 Å, half of Mn1–Mn2 at 3.67 Å, all of Mn1–Mn1 at 5.81 Å and all at 5.83 Å, −34; parallel, 0. With each relaxed and with the full k-points, this state lies 39 meV per Mn below parallel spins. The list leaves out further states, from −34 up.", "Band gap (r²SCAN): 2.26 eV, indirect, from the zone-boundary point k = (0, 0, 0.5) to Γ. The least direct gap is 2.28 eV, at Γ. Here k is in the reciprocal axes of the conventional cell."]}, "run_times": {"this_calculation": ["The learned potential PET-OMat, first guess at the structure, which DFT may not use (28 atoms): 11 s on 4 vCPUs (Intel Xeon).", "ABINIT, r²SCAN single point, 37 runs (spin-polarised): from 14 min to 4.8 h (both of those: 28 atoms, 18 k-points, light settings) on 16 vCPUs, summing to 29 h.", "The learned potential PET-OMat, finite-difference Hessian to precondition DFT's relaxation, 3 runs (28 atoms): 8 to 14 s each on 4 vCPUs (AMD EPYC), summing to 34 s.", "ABINIT, r²SCAN relaxation, 3 runs (28 atoms, 18 k-points, spin-polarised, 2 steps): 41 to 61 min each on 16 vCPUs, summing to 2.6 h.", "ABINIT, r²SCAN single point with band energies (28 atoms, 72 k-points, bands at 144 k-points, spin-polarised): 52 min on 16 vCPUs (AMD EPYC).", "Together these used 516 vCPU-hours."]}}